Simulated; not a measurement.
{"material": "amorphous SiO₂/largely crystalline HfO₂ with an oxide layer of 75% Ca and 25% Zr", "family": "dipole layers between amorphous silica and largely crystalline hafnia", "design": {"dopant": "Ca", "codopant": "Zr", "share": 25}, "added_cations_1e14_per_cm2": {"Ca": 5.44, "Zr": 1.81}, "method": "Learned potentials made this structure. NEP89 quenched the two films, and PET-MAD relaxed them, and then, with every mass set to 25 u, melted the middle of the stack at 5000 K, held it at 3200 K for 4.5 ps, cooled it to 1400 K in 9 ps and then to 100 K, and relaxed it. r²SCAN at 500 eV (PAW, Γ point, dipole correction) then relaxed it for up to 12 steps, towards 0.12 eV/Å. Atoms tagged 0 stayed where the potentials put them, and those tagged 2 moved as one body. The undoped stacks' and crystalline oxides' values were calculated beforehand in the DFT code, with the same PAW files. A threshold shift is the vacuum step of a blank, which is the same stack with a layer of HfO₂, less this stack's.", "check_against_measurements": "This method missed its check: for six elements, differences between mean shifts were 0.32 V off, where 0.25 was allowed and predicting no change gives 0.44. That supports a large change's direction, and not its size. The other quantities are unchecked. No measured shift was compared for Ca. No measured shift was compared for Zr.", "limits": "There is no silicon channel, gate metal or fixed charge, and the layer was put at the interface by hand. The potentials have no explicit long-range electrostatics. PET-MAD's energies favour large dipoles more than r²SCAN's do, so it probably exaggerates differences between layers. The slab's free faces can set its gap. The melt's height is fixed by an assumed volume for each oxide, which the added thickness mostly repeats.", "note": "This is one small glass. Its step scatters from glass to glass by 0.6 to 1.2 V, depending on the layer, so only the mean of many is a prediction. A state's shares are as the DFT code divides it among the atoms, and another division would give other shares.", "zero_of_the_shifts": "The blank only adds HfO₂ to HfO₂, which should shift nothing, yet its vacuum step lies 0.26 ± 0.05 V from that of the stack with no layer, for an unknown cause. So the zero of these shifts is unsure by about that much, and those from the blank were mostly more negative than the measured ones.", "threshold_shift_of_all_cells_V": {"mean": -0.646, "standard_error": 0.07, "cells": 127, "mean_from_the_stack_with_no_layer": -0.382}, "r2SCAN": {"vacuum_step_hafnia_less_silica_eV": -1.206, "slab_gap_eV": 3.335, "highest_filled_state_shares": {"O": 0.94, "Si": 0.04, "Hf": 0.0, "Ca": 0.02, "Zr": 0.0}, "lowest_empty_state_shares": {"O": 0.32, "Si": 0.06, "Hf": 0.0, "Ca": 0.03, "Zr": 0.59}, "threshold_shift_V": -0.797, "largest_force_left_eV_per_angstrom": 0.115, "dopants": {"Ca": {"effective_coordination_number": 4.03, "oxygen_bond_angstrom": 2.273, "share_of_its_oxygens_on_Si": 0.52, "share_of_its_oxygens_on_Hf": 0.57}, "Zr": {"effective_coordination_number": 5.16, "oxygen_bond_angstrom": 2.083, "share_of_its_oxygens_on_Si": 0.55, "share_of_its_oxygens_on_Hf": 0.45}}, "Si_O_Si_bridges": 40, "oxygens_on_one_Si": 16, "O_O_bonds": 0}, "structure_from_the_learned_potentials": {"cell_angstrom": [10.5, 10.5, 30.0], "elements": "O O Si O Si Si Si O O O O Si O O O O O O O Si O Si O Si O Si Si O O Si O Si O O O O O Si O O Si O Si Si O O Si O O O O Si Si O O O Si O Si O O O O O O O O Si O Si Si O Hf O O Hf O Hf O O Hf O Hf O O O O O Hf Hf O O Hf O O O O Hf O O Hf O O O O O O O Hf Hf O O O O Hf O Hf O Hf Hf O O Hf Hf Hf O O Hf O O Hf O Hf O O O O Hf O Hf O O O O O Ca Ca Zr O Zr O O Ca O O Ca O Ca O O O Ca", "tags": "011100011011011010010101011011011011110001000101111110110001100010011101221111111222212112211211212112111122122121222221122211212222211122112121111111111111111111", "positions_angstrom": [[1.367, 3.552, 9.509], [9.92, 4.536, 10.982], [8.562, 5.395, 10.884], [3.099, 8.658, 11.115], [2.68, 0.043, 7.714], [1.785, 3.06, 8.013], [7.221, 2.867, 6.398], [0.51, 3.255, 15.182], [0.853, 7.57, 11.793], [1.906, 1.447, 7.946], [0.861, 5.558, 13.778], [3.813, 7.072, 13.985], [5.672, 4.278, 9.101], [1.647, 5.342, 16.39], [7.704, 6.486, 14.374], [3.459, 10.0, 9.06], [3.246, 1.038, 12.037], [0.466, 3.497, 7.088], [2.461, 7.602, 9.04], [0.737, 1.659, 15.346], [6.526, 1.433, 5.997], [0.624, 4.859, 15.274], [8.234, 2.994, 7.75], [0.866, 7.121, 13.358], [9.153, 5.465, 7.02], [8.219, 5.097, 15.098], [8.578, 0.723, 16.145], [6.089, 9.77, 7.231], [9.941, 7.804, 13.914], [8.416, 7.464, 13.294], [8.081, 5.749, 9.338], [1.455, 8.967, 11.21], [1.005, 10.278, 12.051], [5.876, 3.805, 6.611], [4.946, 8.02, 13.319], [9.804, 6.857, 18.602], [8.632, 6.767, 11.826], [1.735, 1.204, 12.521], [10.291, 7.312, 8.333], [7.688, 7.738, 7.808], [4.943, 3.433, 7.921], [9.831, 0.876, 15.113], [8.811, 6.591, 8.141], [9.366, 3.856, 6.868], [3.839, 0.305, 6.566], [5.696, 9.844, 11.457], [5.399, 0.698, 6.963], [3.902, 5.674, 13.109], [1.002, 2.522, 11.951], [3.625, 6.726, 18.429], [4.487, 3.398, 11.885], [0.212, 3.109, 10.602], [7.183, 3.629, 12.913], [5.242, 8.067, 9.021], [5.927, 4.176, 13.808], [4.084, 6.881, 15.56], [3.756, 8.474, 9.592], [8.5, 3.417, 5.478], [6.584, 8.789, 8.398], [3.506, 3.357, 14.476], [9.722, 2.004, 10.106], [1.533, 9.385, 7.417], [3.312, 3.668, 7.711], [7.314, 9.8, 9.447], [8.449, 9.732, 16.755], [0.505, 9.265, 9.81], [5.182, 1.82, 8.153], [5.89, 9.289, 12.97], [8.43, 3.989, 13.896], [4.338, 4.071, 13.348], [1.046, 8.33, 8.596], [2.294, 7.724, 13.89], [8.407, 9.602, 22.987], [4.909, 0.537, 24.515], [7.474, 8.795, 13.156], [3.442, 8.24, 17.052], [1.394, 6.86, 20.33], [6.851, 2.756, 17.1], [8.404, 9.362, 20.77], [4.918, 9.347, 20.82], [10.21, 8.089, 20.336], [10.154, 5.47, 22.706], [1.402, 4.35, 22.991], [3.157, 0.214, 22.703], [3.155, 5.461, 22.697], [6.652, 6.519, 18.898], [10.157, 0.219, 22.695], [1.61, 8.867, 16.89], [3.114, 2.714, 20.242], [6.656, 6.937, 24.088], [1.404, 0.536, 24.516], [3.138, 9.24, 18.935], [4.895, 0.048, 19.105], [1.402, 2.978, 24.466], [4.933, 4.058, 20.883], [3.394, 4.114, 18.804], [4.901, 2.979, 24.47], [10.146, 2.877, 20.379], [3.154, 2.935, 22.509], [8.844, 1.591, 17.534], [4.98, 5.393, 19.359], [8.403, 5.789, 24.522], [6.517, 1.324, 18.663], [1.42, 9.325, 20.879], [6.638, 9.303, 18.906], [9.676, 5.51, 15.708], [10.155, 8.192, 22.509], [6.655, 8.19, 22.505], [6.654, 2.616, 20.433], [10.156, 6.94, 24.094], [4.906, 5.788, 24.511], [4.519, 9.886, 16.956], [10.157, 2.943, 22.508], [4.851, 6.801, 20.75], [3.156, 6.934, 24.084], [3.156, 8.187, 22.5], [10.157, 1.686, 24.089], [6.657, 0.218, 22.698], [6.656, 1.684, 24.093], [3.056, 7.926, 20.468], [8.332, 4.116, 20.896], [8.407, 0.536, 24.515], [1.406, 9.601, 22.987], [3.156, 1.684, 24.094], [8.409, 5.469, 19.277], [6.67, 3.986, 18.896], [8.405, 8.231, 24.461], [6.674, 7.969, 20.422], [4.905, 8.229, 24.459], [8.408, 2.978, 24.463], [4.905, 4.346, 22.99], [6.656, 5.465, 22.699], [8.406, 4.353, 22.993], [5.003, 2.775, 16.727], [9.904, 4.116, 18.853], [1.07, 1.59, 19.806], [1.408, 8.23, 24.46], [4.907, 9.6, 22.987], [3.278, 1.269, 18.754], [8.291, 0.012, 18.921], [1.408, 5.788, 24.517], [8.486, 1.576, 20.297], [6.651, 2.939, 22.512], [1.434, 3.94, 20.837], [4.907, 1.559, 20.594], [8.948, 0.089, 10.502], [4.151, 1.151, 15.513], [5.189, 1.234, 11.926], [8.453, 6.838, 20.74], [1.565, 0.112, 18.447], [6.981, 2.134, 12.368], [7.369, 4.585, 16.338], [9.992, 8.092, 16.726], [5.392, 0.16, 13.729], [7.286, 4.619, 11.576], [3.732, 4.559, 16.398], [7.233, 1.43, 15.599], [1.326, 5.334, 18.712], [1.458, 1.226, 16.717], [1.74, 1.16, 14.149], [10.196, 9.623, 18.838], [5.144, 5.298, 10.747]]}, "structure_after_r2SCAN": {"cell_angstrom": [10.5, 10.5, 30.0], "elements": "O O Si O Si Si Si O O O O Si O O O O O O O Si O Si O Si O Si Si O O Si O Si O O O O O Si O O Si O Si Si O O Si O O O O Si Si O O O Si O Si O O O O O O O O Si O Si Si O Hf O O Hf O Hf O O Hf O Hf O O O O O Hf Hf O O Hf O O O O Hf O O Hf O O O O O O O Hf Hf O O O O Hf O Hf O Hf Hf O O Hf Hf Hf O O Hf O O Hf O Hf O O O O Hf O Hf O O O O O Ca Ca Zr O Zr O O Ca O O Ca O Ca O O O Ca", "tags": "011100011011011010010101011011011011110001000101111110110001100010011101221111111222212112211211212112111122122121222221122211212222211122112121111111111111111111", "positions_angstrom": [[1.367, 3.552, 9.509], [9.941, 4.568, 10.978], [8.571, 5.406, 10.883], [3.103, 8.67, 11.112], [2.68, 0.043, 7.714], [1.785, 3.06, 8.013], [7.221, 2.867, 6.398], [0.524, 3.262, 15.163], [0.853, 7.577, 11.778], [1.906, 1.447, 7.946], [0.878, 5.563, 13.751], [3.827, 7.082, 13.956], [5.672, 4.278, 9.101], [1.675, 5.359, 16.351], [7.712, 6.484, 14.348], [3.459, 10.0, 9.06], [3.247, 1.059, 11.988], [0.466, 3.497, 7.088], [2.461, 7.602, 9.04], [0.762, 1.669, 15.329], [6.526, 1.433, 5.997], [0.642, 4.866, 15.25], [8.234, 2.994, 7.75], [0.877, 7.127, 13.34], [9.153, 5.465, 7.02], [8.234, 5.102, 15.076], [8.603, 0.753, 16.109], [6.089, 9.77, 7.231], [9.951, 7.81, 13.894], [8.426, 7.474, 13.285], [8.081, 5.749, 9.338], [1.459, 8.977, 11.209], [1.013, 10.294, 12.041], [5.876, 3.805, 6.611], [4.955, 8.04, 13.297], [9.832, 6.868, 18.576], [8.631, 6.782, 11.811], [1.747, 1.221, 12.501], [10.291, 7.312, 8.333], [7.688, 7.738, 7.808], [4.943, 3.433, 7.921], [9.865, 0.88, 15.08], [8.811, 6.591, 8.141], [9.366, 3.856, 6.868], [3.839, 0.305, 6.566], [5.706, 9.859, 11.458], [5.399, 0.698, 6.963], [3.927, 5.697, 13.063], [0.994, 2.538, 11.949], [3.66, 6.713, 18.382], [4.493, 3.406, 11.869], [0.213, 3.131, 10.608], [7.199, 3.628, 12.903], [5.242, 8.067, 9.021], [5.936, 4.178, 13.78], [4.105, 6.882, 15.525], [3.756, 8.474, 9.592], [8.5, 3.417, 5.478], [6.584, 8.789, 8.398], [3.508, 3.391, 14.461], [9.713, 2.043, 10.102], [1.533, 9.385, 7.417], [3.312, 3.668, 7.711], [7.314, 9.8, 9.447], [8.461, 9.766, 16.722], [0.505, 9.265, 9.81], [5.182, 1.82, 8.153], [5.903, 9.307, 12.972], [8.448, 3.992, 13.878], [4.347, 4.088, 13.33], [1.046, 8.33, 8.596], [2.308, 7.733, 13.86], [8.431, 9.587, 22.959], [4.933, 0.523, 24.486], [7.482, 8.805, 13.154], [3.475, 8.246, 17.03], [1.425, 6.863, 20.294], [6.862, 2.759, 17.068], [8.432, 9.361, 20.729], [4.941, 9.341, 20.791], [10.239, 8.09, 20.308], [10.178, 5.455, 22.678], [1.426, 4.336, 22.963], [3.181, 0.199, 22.674], [3.179, 5.446, 22.668], [6.675, 6.522, 18.89], [10.181, 0.204, 22.666], [1.653, 8.877, 16.858], [3.136, 2.72, 20.216], [6.681, 6.922, 24.06], [1.429, 0.521, 24.487], [3.178, 9.233, 18.905], [4.924, 0.056, 19.092], [1.426, 2.963, 24.437], [4.961, 4.051, 20.848], [3.422, 4.107, 18.778], [4.926, 2.965, 24.441], [10.17, 2.88, 20.356], [3.178, 2.921, 22.481], [8.868, 1.621, 17.494], [5.007, 5.396, 19.344], [8.428, 5.775, 24.493], [6.542, 1.329, 18.631], [1.45, 9.328, 20.832], [6.664, 9.309, 18.884], [9.693, 5.506, 15.685], [10.179, 8.178, 22.48], [6.68, 8.176, 22.476], [6.684, 2.618, 20.407], [10.18, 6.925, 24.065], [4.93, 5.773, 24.482], [4.543, 9.892, 16.925], [10.181, 2.928, 22.479], [4.871, 6.796, 20.732], [3.181, 6.92, 24.056], [3.18, 8.172, 22.472], [10.181, 1.671, 24.061], [6.682, 0.204, 22.669], [6.681, 1.669, 24.064], [3.084, 7.924, 20.443], [8.352, 4.113, 20.865], [8.431, 0.522, 24.487], [1.43, 9.586, 22.958], [3.18, 1.67, 24.065], [8.439, 5.475, 19.259], [6.704, 3.986, 18.858], [8.429, 8.217, 24.433], [6.702, 7.971, 20.399], [4.929, 8.214, 24.43], [8.432, 2.963, 24.435], [4.929, 4.332, 22.962], [6.681, 5.451, 22.671], [8.43, 4.338, 22.965], [5.016, 2.768, 16.7], [9.926, 4.121, 18.828], [1.076, 1.592, 19.764], [1.432, 8.215, 24.431], [4.931, 9.586, 22.958], [3.296, 1.263, 18.744], [8.318, 0.014, 18.888], [1.432, 5.774, 24.488], [8.512, 1.581, 20.25], [6.675, 2.924, 22.484], [1.462, 3.935, 20.802], [4.939, 1.559, 20.566], [8.947, 0.126, 10.465], [4.112, 1.151, 15.521], [5.199, 1.245, 11.926], [8.487, 6.837, 20.72], [1.599, 0.109, 18.436], [6.998, 2.137, 12.351], [7.365, 4.598, 16.305], [10.026, 8.132, 16.724], [5.386, 0.176, 13.725], [7.305, 4.618, 11.567], [3.763, 4.572, 16.402], [7.268, 1.466, 15.548], [1.344, 5.331, 18.685], [1.497, 1.241, 16.693], [1.768, 1.176, 14.127], [10.222, 9.619, 18.795], [5.179, 5.298, 10.76]]}, "run_times": ["melt and quench of 2 cells with the learned potential PET-MAD, 64 runs (162 atoms): 1,955 to 5,903 s each on 4 vCPUs (AMD EPYC, Intel Xeon).", "r²SCAN relaxation, 127 runs (162 atoms): 81 to 926 s each on 16 vCPUs (AMD EPYC, Intel Xeon).", "HSE06 single point, 4 runs (162 atoms): 489 to 983 s each on 16 vCPUs (AMD EPYC, Intel Xeon)."]}